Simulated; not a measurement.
{"formula": "ScMn6Sn6", "space_group": "P6/mmm", "property": "orbital make-up of the electronic states", "method": {"name": "r²SCAN, with Löwdin's projections of the states", "program": "our DFT code", "known_error": "In our tests on 61 crystals, our DFT code and VASP agreed within 0.05 eV on a centre and 1 point on a share nine times in ten, but another choice of orbitals often changes a share by 10 to 60% of itself, and typically moves a centre by 0.1 eV, or by 0.3 for an early metal's d and 0.7 for a metal's p."}, "notes": ["Our DFT code projects the states on free atoms' orbitals, made orthogonal by Löwdin's method, and our own script averages over energy, so counts and shares are approximate.", "A shell's centre is the mean energy of the middle 80% of its filled states, over all its element's atoms, and its marks are the means around their 10% and 90% points. Its count includes its share of the bonds, so a formally empty shell has one too.", "Energies are from the Fermi level, and states are counted down to −12 eV, or −17 for Sc 3d, Sn 5s and Sn 5p. A shell may have gaps between its marks, so its centre is a mean and needn't be a level. Weight in a distant band can pull a mark far out, and the centre too.", "Densities of states are of both spins, and are converged to about 5%, except beside narrow peaks and in dips. Those at the Fermi level are averaged over about 0.1 eV, so beside a steep edge they take in its tail.", "The rest of the states lies in shells that aren't named, such as most elements' outer s, or in no orbital, as between the atoms. Most metals' empty p shells aren't projected on, so their neighbours' counts and shares take in part of that weight.", "The d shell of Sc is wide enough to take in part of the neighbours' states, so its weight in the filled states and at the Fermi level can be too high.", "These states are calculated without spin–orbit coupling, which would split Sn 5p.", "The remaining notes are on the crystal's structure and ground state.", "r²SCAN can give a metal moments that are too large, or that the real one lacks, and can choose the wrong order.", "r²SCAN's large moments on Mn made several metals' volumes over 5% too large in our tests."], "caution": "The crystal's structure or ground state is in some doubt; see the notes after the results.", "values": {"filled_shells": {"Sc 3d": {"electrons_per_atom": 1.9, "centre_eV": -1.75, "lower_mark_eV": -5.9, "upper_mark_eV": -0.3}, "Mn 3d": {"electrons_per_atom": 5.7, "centre_eV": -2.7, "lower_mark_eV": -4.2, "upper_mark_eV": -0.7}, "Sn 5s": {"electrons_per_atom": 1.5, "centre_eV": -7.7, "lower_mark_eV": -10.2, "upper_mark_eV": -2.9}, "Sn 5p": {"electrons_per_atom": 3.0, "centre_eV": -3.3, "lower_mark_eV": -7.1, "upper_mark_eV": -0.8}}, "states_at_the_fermi_level_per_eV_per_atom": 0.54, "mean_states_per_eV_per_atom_in_ranges_from_the_fermi_level": {"−1.5 to 0 eV": 0.63, "−0.3 to 0 eV": 0.69, "0 to 0.3 eV": 0.57, "0 to 1.5 eV": 0.64}, "shares_at_the_fermi_level_percent": {"Mn 3d": 57, "Sn 5p": 22, "Sc 3d": 11, "Sn 5s": 2, "the rest": 8}, "states_at_the_fermi_level_per_eV_per_atom_of_its_element": {"Sc 3d": 0.77, "Mn 3d": 0.68, "Sn 5s": 0.024, "Sn 5p": 0.26}}, "structure": {"cell": {"a": 5.57, "c": 9.061}, "sites": [["Sc", "1a", 0, 0, 0], ["Mn", "6i", 0.5, 0, 0.2466], ["Sn", "2c", "1/3", "2/3", 0], ["Sn", "2d", "1/3", "2/3", 0.5], ["Sn", "2e", 0, 0, 0.3324]], "relaxed_in": "r²SCAN", "starting_structure": "a calculated one from the Materials Project"}, "ground_state": {"method": "r²SCAN", "program": "our DFT code", "energy_above_hull_meV_per_atom": 3, "magnetic_order": "antiferromagnetic", "kind_of_order_is_decided_in_this_method": false}, "notes_on_the_results": {"notes": ["Within 1.5 eV of the Fermi level the density of states, per eV and atom and averaged over about 0.1 eV, is highest (0.93) at +1.45 eV. Within 1.5 eV of the Fermi level it is lowest (0.52) at −1.25 eV.", "The remaining notes are on the crystal's structure and ground state.", "The magnetic order is undecided, since the lowest states are too close to rank with confidence.", "In its magnetic order, a distortion strains the crystal by up to 0.7% and shifts atoms by up to 0.03 Å, which is averaged out in the structure that is given."]}, "run_times": {"this_property": ["Our DFT code, r²SCAN single point with density of states (26 atoms, 196 k-points, 1,152-point k-mesh for the density of states, spin-polarised): 9.0 min on 16 vCPUs (AMD EPYC)."]}}